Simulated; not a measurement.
{"formula": "C12H8Ca2O6", "space_group": "P2_1/c", "property": "surface energy and band edges", "of": {"face": "(0 0 1)", "termination": "H2O (out of C2H2O), with CaC2H at 0.94 Å, C at 1.09 Å, 2 C (out of C2H2O) at 1.51 Å and CO2 at 1.70 Å beneath it as cut"}, "method": {"name": "r²SCAN+rVV10 on a slab, with HSE06 for the band edges that are marked so", "program": "dft", "known_error": "In our tests on ten faces, ionisation energies were on average 0.4 eV off in HSE06 and 0.8 in r²SCAN, and up to 1.1 and 1.7 too low (MgO), and seven faces' affinities 0.3 and 0.4 eV off on average, and up to 0.9 and 1.2; the surface energy is untested."}, "notes": ["The cut isn't flat, but goes round some atoms.", "The cut breaks 8.3 Ca–O (2.36 to 2.48 Å) bonds per nm², for the two new faces together.", "The slab is bare and stoichiometric. A learned potential (PET-OMat) chose its cut and starting positions, from which r²SCAN+rVV10 relaxed it, with its middle held. A reconstruction may have been missed.", "The remaining notes are on the crystal's structure and ground state.", "The gap in r²SCAN+rVV10 is typically 20 to 30% too narrow, by our tests."], "caution": "Some of these results are doubtful; see the notes after them.", "structure": {"cell": {"a": 12.527, "b": 7.66, "c": 5.79, "beta": 95.12}, "sites": [["Ca", "4e", 0.0484, 0.1211, 0.2795], ["H", "4e", 0.1203, 0.725, 0.9843], ["H", "4e", 0.2465, 0.5963, 0.7153], ["H", "4e", 0.3733, 0.1429, 0.6287], ["H", "4e", 0.4294, 0.6559, 0.892], ["C", "4e", 0.1894, 0.0717, 0.8084], ["C", "4e", 0.2998, 0.0264, 0.9089], ["C", "4e", 0.3156, 0.5589, 0.6261], ["C", "4e", 0.3866, 0.0757, 0.7937], ["C", "4e", 0.4172, 0.5917, 0.7247], ["C", "4e", 0.4921, 0.0423, 0.8896], ["O", "4e", 0.0582, 0.6626, 0.9184], ["O", "4e", 0.1106, 0.027, 0.9192], ["O", "4e", 0.1784, 0.1581, 0.6227]], "relaxed_in": "r²SCAN+rVV10", "starting_structure": "a measured one from the Crystallography Open Database", "slab": {"atoms": 168, "thickness_A": 17.3, "surface_cell": {"a": 7.66, "b": 12.53, "gamma": 90.0}}}, "values": {"surface_energy_J_per_m2": 0.45, "ionisation_energy_eV": 5.81, "electron_affinity_eV": 3.0, "ionisation_energy_hse06_eV": 6.12, "electron_affinity_hse06_eV": 2.66, "gap_at_face_eV": 2.81, "tensile_surface_stress_averaged_over_directions_N_per_m": 0.2, "outer_atoms_move_out_from_slab_middle_A": {"O": -0.04, "H": 0.0}}, "ground_state": {"method": "r²SCAN+rVV10", "program": "dft", "energy_above_hull_meV_per_atom": 125, "magnetic_order": "none"}, "notes_on_the_results": {"notes": ["Relaxing moves H atoms by up to 1.1 Å, so the values are of a face that has rearranged, and may no longer end as it was cut."]}, "run_times": {"this_property": ["The learned potential PET-OMat, first guess at the structure, which DFT may not use (56 atoms): 19 s on 4 vCPUs (AMD EPYC).", "The learned potential PET-OMat, screening and relaxations of candidate slabs, 5 runs: from 9 s (at most 128 atoms) to 16 min (at most 200 atoms, 7 faces) on 16 vCPUs, summing to 46 min.", "r²SCAN+rVV10 relaxation in a fixed cell, 8 runs (cell with vacuum): from 92 s (168 atoms, 6 k-points, 7 steps) to 4.7 min (280 atoms, 4 k-points, 12 steps) on 16 vCPUs (Intel Xeon), summing to 23 min.", "r²SCAN+rVV10 single point, 16 runs: from 8 s (56 atoms, 32 k-points) to 4.0 min (280 atoms, 6 k-points, cell with vacuum) on 16 vCPUs, summing to 19 min.", "r²SCAN+rVV10 single point with band energies, 6 runs: from 6 s (56 atoms, 18 k-points, bands at 1 k-point) to 13 min (280 atoms, 6 k-points, bands at 14 k-points, cell with vacuum) on 16 vCPUs, summing to 25 min.", "HSE06 single point with band energies (56 atoms, 16 k-points, bands at 3 k-points): 39 s on 32 vCPUs (Intel Xeon).", "HSE06 single point, 4 runs (cell with vacuum): from 40 s (112 atoms, 2 k-points) to 3.0 min (168 atoms, 2 k-points) on 16 vCPUs, summing to 7.6 min.", "Together these used 32 vCPU-hours.", "These runs were for 4 cuts of its faces together."]}}